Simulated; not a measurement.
{"formula": "RuPt5", "space_group": "C2/m", "property": "Bader charges", "method": {"name": "r²SCAN, with Bader's analysis of the density", "program": "our DFT code", "known_error": "In our tests on over 100 crystals, our DFT code's and VASP's mean charges of an element differed by 0.01 e in the median, and by about 0.3 e at most, in perchlorates, where our DFT code's match a calculation with all the electrons."}, "notes": ["A Bader charge is not an oxidation state: in a salt it's usually smaller, and in an alloy it also counts how the atoms share the space.", "Our own script averages the atoms' charges, and gives any maximum of the density on a bond between two like atoms of a non-metal or metalloid to those atoms.", "Electrons between the atoms, as in an electride, count as an atom's unless the density has a maximum there.", "The values leave out spin–orbit coupling.", "The remaining notes are on the crystal's structure and ground state.", "A non-collinear magnetic order, of which none was calculated, may be lower.", "The magnetic orders were compared without spin–orbit coupling, which is strong on Ru, and can change which is lowest.", "r²SCAN can give a metal moments that are too large, or that the real one lacks, and can choose the wrong order."], "caution": "The crystal's structure or ground state is in some doubt; see the notes after the results.", "values": {"mean_charges_e": {"Ru": 0.48, "Pt": -0.1}, "mean_basin_volumes_Å3": {"Ru": 13.2, "Pt": 15.4}}, "structure": {"cell": {"a": 12.11, "b": 2.764, "c": 5.54, "beta": 103.08}, "sites": [["Ru", "2a", 0, 0, 0], ["Pt", "2c", 0, 0, 0.5], ["Pt", "4i", 0.3355, 0, 0.6719], ["Pt", "4i", 0.3368, 0, 0.1648]], "relaxed_in": "r²SCAN", "starting_structure": "a calculated one from the Alexandria database"}, "ground_state": {"method": "r²SCAN", "program": "our DFT code", "energy_above_hull_meV_per_atom": 28, "magnetic_order": "antiferromagnetic"}, "notes_on_the_results": {"notes": ["The remaining notes are on the crystal's structure and ground state.", "Another structure of this formula, one from Alexandria in space group P4/mmm, lies 21 meV per atom below the crystal."]}, "run_times": {"this_property": ["Our DFT code, r²SCAN single point with Bader charges (12 atoms, 640 k-points, spin-polarised): 76 s on 16 vCPUs (AMD EPYC)."]}}